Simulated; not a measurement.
{"formula": "Na6CrP4", "space_group": "P6_3mc", "property": "spin–orbit splittings at the band edges", "method": {"name": "r²SCAN with spin–orbit coupling", "program": "dft", "known_error": "In our tests on 11 semiconductors with no atom heavier than tellurium, r²SCAN's split-off energies were typically 5% under the measured ones (in Carrier and Wei, arXiv:cond-mat/0403409), while its gaps are usually too narrow, and its spin splittings have had only one test against measurement (Sakano et al., arXiv:1205.3005)."}, "notes": ["The bands, and so the gap, were made self-consistent with spin–orbit coupling, with no atom moved.", "Coordinates of k are in the reciprocal axes of the conventional cell.", "The remaining notes are on the crystal's structure and ground state.", "r²SCAN puts the magnetic metals Cr, Fe and Co too low in energy beside many of their compounds, so one that has been made can seem unstable, most of all where that element is among its competing phases."], "structure": {"cell": {"a": 8.973, "c": 7.037}, "sites": [["Na", "6c", 0.1465, 0.8535, 0], ["Na", "6c", 0.4699, 0.5301, 0.3177], ["Cr", "2b", "1/3", "2/3", 0.707], ["P", "2b", "1/3", "2/3", 0.018], ["P", "6c", 0.1988, 0.8012, 0.6081]], "relaxed_in": "r²SCAN", "starting_structure": "a calculated one from the Alexandria database"}, "values": {"r²SCAN_gap_without_the_coupling_eV": 0.64, "r²SCAN_gap_with_the_coupling_eV": 0.63, "valence_top_at": "near k = (0.5, 0, 0.33)", "conduction_bottom_at": "H", "valence_spin_splitting_meV": 0, "conduction_spin_splitting_meV": 0}, "ground_state": {"method": "r²SCAN", "program": "dft", "energy_above_hull_meV_per_atom": 49, "magnetic_order": "none"}, "notes_on_the_results": {"notes": ["Without the coupling, neither edge is a threefold level that lies clear of the other bands, so no split-off energy is given.", "Spins at the valence edge: the band's two branches lie within 1 meV of each other. The edge lies 0.149 Å⁻¹ from L, where time reversal makes them meet, and 84 meV higher than the band there. That is more than the splitting, so the edge has been moved by something else, and no linear coefficient describes it.", "Spins at the conduction edge: the band's two branches lie within 1 meV of each other. The edge is a valley away from the k-points at which time reversal makes them meet, so it has no linear coefficient.", "The remaining notes are on the crystal's structure and ground state.", "At its size, the gap in r²SCAN is typically 20 to 40% too narrow, by our tests, and can be under half the real one."]}, "run_times": {"this_property": ["r²SCAN+SOC single point with band energies (22 atoms, 36 k-points, with a search for the band edges over many further k-points): 91 s on 16 vCPUs (Intel Xeon)."]}}